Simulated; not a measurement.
{"formula": "Sb4O5F2", "space_group": "P2_1/c", "property": "large polarons", "method": {"name": "r²SCAN+rVV10, by Fröhlich's model and Feynman's solution of it, from the band masses, the Born charges and the vibrations at Γ, with the response to a field in r²SCAN", "program": "dft", "known_error": "In our tests on six simple semiconductors and halides, the electrons' coupling lay within 20% of the value that follows from measurements in five (listed by Devreese, arXiv:cond-mat/0004497) and was half of it in CuCl (whose measured phonon we took from memory), and holes, edges of d or f bands and compounds of Pb, Bi or Po weren't tested."}, "notes": ["Spin–orbit coupling is left out. Where an edge is made of the levels of Sb, other than s levels, it can change that carrier's mass severalfold, and the other values change with the mass.", "Masses are in electron masses, at the polar phonons' energy from each band edge, and α is the Fröhlich coupling. The model leaves out short-range forces, which can trap a carrier whatever its α.", "Here k is in the reciprocal vectors of the cell that is given.", "The remaining notes are on the crystal's structure and ground state.", "The gap in r²SCAN+rVV10 is typically 20 to 30% too narrow, by our tests."], "caution": "Some of these results are doubtful; see the notes after them.", "values": {"electron_frohlich_coupling": null, "electron_polaron_binding_meV": null, "electron_polaron_mass_m_e": null, "hole_frohlich_coupling": null, "hole_polaron_binding_meV": null, "hole_polaron_mass_m_e": null, "mean_longitudinal_polar_phonon_meV": null}, "structure": {"cell": {"a": 5.739, "b": 5.067, "c": 13.383, "beta": 95.21}, "sites": [["Sb", "4e", 0.1976, 0.2244, 0.5555], ["Sb", "4e", 0.2431, 0.5843, 0.7981], ["O", "2a", 0, 0, 0], ["O", "4e", 0.0706, 0.0157, 0.4164], ["O", "4e", 0.0987, 0.1795, 0.2051], ["F", "4e", 0.457, 0.212, 0.3616]], "relaxed_in": "r²SCAN+rVV10", "starting_structure": "a calculated one from the Materials Project"}, "ground_state": {"method": "r²SCAN+rVV10", "program": "dft", "energy_above_hull_meV_per_atom": 45, "magnetic_order": "none"}, "notes_on_the_results": {"notes": ["A vibration at Γ is imaginary, at 93i cm⁻¹, so the crystal would distort. That vibration's kinetic energy is 88% O.", "ε∞ is 4.00. What follows is for the undistorted crystal, and leaves out any vibration that stays imaginary with the long wave's own field. By the others, 1/ε∞ − 1/ε₀, as a mean over directions, is 0.171. The longitudinal polar modes that screen most lie between 15 and 88 meV. One mean stands for them only roughly. Of all this, only ε∞ counts as a value.", "Electrons, at a point near k = (0.01, 0.43, 0.1): the conductivity mass is 2.1, and α uses ⟨√m⟩² = 3.5. Summed over the polar modes, α is 5.79, and with a mean phonon of 48 meV the length √(ħ/2mω) is 4.8 Å. The polaron is bound by 309 meV, and its mass is 23. With the band's anisotropy, the coupling is taken to add to the polaron's mass as α = 6.69 would in a round band. By direction and band, the masses run from about 1.3 to 27 or more, so one mass stands for them only roughly. The polaron's binding and mass are unsure, since so strongly coupled a carrier may well trap itself and hop, which a large polaron's model doesn't describe. None of these numbers for the electrons counts as a value, since the crystal would distort, and since in r²SCAN+rVV10 another valley at a point near k = (0.5, 0.45, 0), or a flat stretch of the band, lies within 0.05 eV of their edge, and the model leaves that out.", "Holes, at Γ: the conductivity mass is 0.74, and α uses ⟨√m⟩² = 0.78. Summed over the polar modes, α is 2.76, and with a mean phonon of 47 meV the length √(ħ/2mω) is 10.2 Å. The polaron is bound by 136 meV, and its mass is 1.4. None of these numbers for the holes counts as a value, since the crystal would distort.", "The remaining notes are on the crystal's structure and ground state.", "Another structure of this formula, one from the Materials Project in space group Pnma, whose strongest bonds, judged by their lengths, form chains, lies 16 meV per atom below the crystal."]}, "run_times": {"this_property": ["r²SCAN+rVV10 finite-difference Γ-point phonons with their ground state (22 atoms, 24 k-points): 2.1 min on 16 vCPUs (AMD EPYC).", "r²SCAN DFPT permittivity and Born charges with their ground state (22 atoms, 24 k-points, further k-points of its own for the field's response): 27 s on 16 vCPUs (Intel Xeon).", "r²SCAN+rVV10 single point with band energies, 5 runs (22 atoms, 24 k-points): from 5 s (bands at 15 k-points) to 98 s (bands at 393 k-points) on 16 vCPUs, summing to 2.2 min.", "r²SCAN+rVV10 single point with band energies (22 atoms, 24 k-points, bands at 1 k-point): 22 s on 4 vCPUs (Intel Xeon).", "Together these used 79 vCPU-minutes."]}}